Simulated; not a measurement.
{"formula": "Y2Si2O7", "space_group": "P2_1/c", "property": "point defect", "of": {"defect": "Cr on Y's site"}, "method": {"name": "HSE06 supercell at one k-point, with the atoms held where r²SCAN left them after a search in PBEsol, and corrected for its size", "program": "VASP 6.6.1, with our DFT code for the band gap and the permittivities, and pydefect 0.10.1 for the correction", "known_error": "Twelve levels of V to Ni in five semiconductors, none an oxide or halide, lay 0.2 eV too near the valence band on average and up to 0.75."}, "notes": ["Charges from +3 to −3 were calculated, in a supercell of 88 atoms whose images lie 10.4 Å apart. There, at one mean-value k-point, away from Γ, VASP relaxed 47 defect structures with PBEsol, and then, with r²SCAN, the best at each charge that the defect held. A relaxation stops, often at its first step in the second functional, once it is predicted to gain under 4 meV more in the first or 8 meV in the second, and that gain is counted. One that runs out of steps may have up to 50 meV left. The size correction (after Kumagai and Oba) uses a static permittivity of 8.5 to 10.3 by axis.", "The remaining notes are on the crystal's structure and ground state.", "The gap in r²SCAN is typically 20 to 30% too narrow, by our tests."], "caution": "Some of these results are doubtful; see the notes after them.", "structure": {"cell": {"a": 4.701, "b": 10.852, "c": 5.595, "beta": 96.09}, "sites": [["Y", "4e", 0.388, 0.1507, 0.5927], ["Si", "4e", 0.1405, 0.6118, 0.3566], ["O", "2a", 0, 0, 0], ["O", "4e", 0.1178, 0.2019, 0.2512], ["O", "4e", 0.2946, 0.5513, 0.135], ["O", "4e", 0.3771, 0.6823, 0.5399]], "relaxed_in": "r²SCAN", "starting_structure": "a calculated one from the Materials Project"}, "values": {"host_band_gap_eV": 6.73, "stable_charges": [1, 0, -1], "transition_levels": [{"charges": "+1/0", "above_valence_band_eV": 0.87, "below_conduction_band_eV": 5.86}, {"charges": "0/-1", "above_valence_band_eV": 4.11, "below_conduction_band_eV": 2.62}]}, "ground_state": {"method": "r²SCAN", "program": "our DFT code", "energy_above_hull_meV_per_atom": 0, "magnetic_order": "none"}, "notes_on_the_results": {"notes": ["VASP then ran HSE06 on seven of the defect's structures and on the perfect cell, with the atoms held. Those are the states that were stable in r²SCAN or might become so, and the hybrid hasn't tested any other charge. The valence-band top is the perfect cell's highest level, moved by r²SCAN's step from its k-point to the true top, and the gap of 6.7 eV is HSE06's by our DFT code.", "As the Fermi level rises through the gap, the defect's charge goes from +1 to 0, then −1. (+1/0) lies 0.87 eV above the valence-band top and 5.86 eV below the conduction-band bottom. (0/−1) lies 4.11 eV above the valence-band top and 2.62 eV below the conduction-band bottom.", "Counting from the valence-band top, the study from r²SCAN's energies, in the same gap, has (+2/+1) at 0.55 eV; (+1/0) at 1.42 eV; (0/−1) at 4.55 eV; (−1/−2) at 6.59 eV.", "At a charge of +1, with two unpaired electrons and 91% of the atoms' spin on one Cr, it has 6 O at 1.88 to 2.08 Å, where Y had 6 O at 2.25 to 2.33 Å. At a charge of 0, with three unpaired electrons and 98% of the atoms' spin on one Cr, it has 6 O at 2.00 to 2.14 Å, where Y had 6 O at 2.25 to 2.33 Å. At a charge of −1, with four unpaired electrons and 98% of the atoms' spin on one Cr, it has 5 O at 2.09 to 2.28 Å, where Y had 6 O at 2.25 to 2.33 Å (of which 1 O is now 2.94 Å away).", "At a charge of +2, HSE06 leaves a force of 1.0 eV/Å, net of any in the perfect cell, on an atom of a localised state that misses being stable by 0.19 eV, so that state might gain up to some tenths of an eV by relaxing.", "At a charge of +1, −1 and −3 at least one starting structure didn't settle, or rearranged the whole cell, and is left out. Where Cr has a partly filled d or f shell, its levels are less sure, since its structures and spins are r²SCAN's, and a hybrid too can misplace such a shell.", "Places off the site weren't searched at a charge of +3, and so small an ion may lie lower at one. Only the nearest neighbours are listed, so longer bonds may be left out.", "HSE06 often makes so wide a gap too narrow, by a few tenths of an eV or, in the widest, by over 2 eV, so levels may lie further from one edge or both than is given, and one just inside the true gap may be missed.", "Another form of this crystal is 1 meV per atom lower, so this one may be unstable to a distortion that this supercell can't hold."]}, "run_times": {"this_property": ["Our DFT code, r²SCAN single point (22 atoms, 40 k-points): 12 s on 4 vCPUs (Intel Xeon 6975P-C).", "Our DFT code, HSE06 single point with band energies (22 atoms, 20 k-points, bands at 3 k-points): 71 s on 16 vCPUs (AMD EPYC).", "Our DFT code, r²SCAN single point with band energies (22 atoms, 72 k-points, bands at 4 k-points): 15 s on 4 vCPUs (AMD EPYC).", "Our DFT code, r²SCAN DFPT Γ-point phonons, permittivity and Born charges with their ground state (22 atoms, 40 k-points, further k-points of its own for the field's response): 2.4 min on 4 vCPUs (Intel Xeon 6975P-C).", "pydefect, finite-size charge corrections, 43 runs: 2 to 4 s each on 4 vCPUs, summing to 1.9 min.", "Its runs, timed or not, include those on the perfect crystal, and the semilocal search for the defect's structures."]}}